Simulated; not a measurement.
{"formula": "CaCu6As4", "space_group": "I4/mmm", "property": "optical response and colour of a metal", "method": {"name": "r²SCAN", "program": "dft", "known_error": "In our tests on 21 metals, its reflectance near 633 nm missed the measured one by 4 percentage points in the median, but by 19 to 28 in copper, TiN and AuAl₂, and in an earlier test by 38 in VN."}, "notes": ["The spectrum is that of independent particles, without local fields or spin–orbit coupling. The free electrons' damping isn't calculated, but taken as 0.1 eV. The transitions between bands are smeared by 0.1 eV, and their lifetimes, which would smooth peaks and dips, are left out.", "A reflectance is a flat surface's at normal incidence, and the colour is that of its mirror reflection in daylight. They and ε are means over polarisations. The film is free-standing and has that mean ε, and the sunlight is AM1.5G. The sphere is far smaller than the wavelength, and a value for a range is a mean over photon energy. The dip is the lowest clear local minimum from 390 to 750 nm, and its place is only rough.", "r²SCAN puts the filled d bands of Cu too high, so any transitions from them begin too low, in a true metal by some tenths of an eV.", "The lowest plasmon is taken as the first energy at which ε₁ rises through zero with an ε₂ under 2, or under 5 if that zero is sharp. The strongest peak of energy loss can lie far higher. Over 8 eV ε₁ often grazes zero, so the plasmon can be many eV wide, and another zero could have counted. Its energy hasn't been tested against measurement."], "values": {"unscreened_plasma_energy_of_free_electrons_eV": 4.4, "least_unscreened_plasma_energy_over_polarisations_eV": 4.01, "polarisation_of_plasmon_and_onset": "across c", "lowest_plasmon_eV": 15.61, "interband_onset_eV": null, "reflectance_percent": {"450 nm": 37, "550 nm": 39, "633 nm": 39, "650 nm": 39}, "permittivity_at_633_nm": {"ε1": -0.27, "ε2": 10}, "dip_in_reflectance": {"wavelength_nm": 500, "reflectance_percent": 34}, "interband_ε2": {"0.5 eV": 45, "0.75 eV": 25, "1 eV": 14, "1.25 eV": 13, "1.5 eV": 13, "2 eV": 9.7, "3 eV": 11, "5 eV": 7.4}, "plasmonic_quality_−ε1/ε2_at_633_nm": 0.03, "colour_CIELAB": {"L*": 68, "a*": 3, "b*": 2, "C*": 4}, "sunlight_absorbed_by_an_opaque_piece_percent": 49, "daylight_through_a_10_nm_film_percent": 44, "width_of_hyperbolic_range_eV": 0.0, "absorption_of_a_small_sphere_in_water_um2_per_um3": {"400 to 700 nm": 17, "700 to 1350 nm": 11}, "mean_interband_ε2_from_800_to_2500_nm": 20}, "structure": {"cell": {"a": 4.078, "c": 21.478}, "sites": [["Ca", "2a", 0, 0, 0], ["Cu", "4d", 0, 0.5, 0.25], ["Cu", "8g", 0, 0.5, 0.1205], ["As", "4e", 0, 0, 0.1863], ["As", "4e", 0, 0, 0.441]], "relaxed_in": "r²SCAN", "starting_structure": "a calculated one from the Alexandria database"}, "ground_state": {"method": "r²SCAN", "program": "dft", "energy_above_hull_meV_per_atom": 17, "magnetic_order": "none"}, "notes_on_the_results": {"notes": ["The free electrons' plasma energy is 4.40 eV (4.6 across c and 4.0 along c). The plasmon is given for light polarised across c, where the crystal conducts best. That polarisation's ε₁ first rises through zero at 1.58 eV, but with an ε₂ of 8.4 that is too damped to count as a plasmon. The lowest zero that is sharp, or has little loss, is the plasmon at 15.61 eV.", "Up to 8 eV, the mean ε₂ of the transitions between bands has local peaks of 11 at 3.3 eV and 7.8 at 6.8 eV. For light polarised across c, the ε₂ of the transitions between bands is already over 1 at 0.3 eV, the lowest energy that is looked at, so no onset is given. A clear window, in which it stays under 1 just above the plasmon, is looked for only where the plasmon lies under 5 eV.", "At 633 nm, by axis, ε is 3.5 + 6.2i across c and −7.9 + 18i along c. Depending on the polarisation, it reflects 28% across c and 62% along c, a contrast of 34 points.", "Between 0.5 and 5 eV, a small sphere of it in water absorbs with its most prominent peak at 1.80 eV, where its cross-section for each volume is 18 μm² per μm³ and ε is 0.00 + 6.7i for the polarisation that absorbs most. By 5 eV that cross-section has risen further, to 66. The sphere's plasmon needs ε₁ near −3.5 and a small ε₂.", "From 1.80 eV to 2.51 eV, ε₁ is negative for one polarisation and positive for another, and that is the widest of several such stretches. But to count as hyperbolic it has to be larger in size than ε₂ in both, and no such range is 0.05 eV wide. Within that stretch it comes nearest at 2.08 eV, where ε is 4.5 + 7.3i across c and −7.5 + 13i along c."]}, "run_times": {"this_property": ["r²SCAN single point with independent-particle optics (11 atoms, 324 k-points, 162-point k-mesh for the optics, 152 bands, k·p interpolation between the k-points): 77 s on 4 vCPUs (AMD EPYC)."]}}